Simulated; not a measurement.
{"material": "amorphous SiO₂/largely crystalline HfO₂ with an oxide layer of 75% Sc and 25% Ta", "family": "dipole layers between amorphous silica and largely crystalline hafnia", "design": {"dopant": "Ta", "codopant": "Sc", "share": 75}, "added_cations_1e14_per_cm2": {"Sc": 5.44, "Ta": 1.81}, "method": "Learned potentials made this structure. NEP89 quenched the two films, and PET-MAD relaxed them, and then, with every mass set to 25 u, melted the middle of the stack at 5000 K, held it at 3200 K for 4.5 ps, cooled it to 1400 K in 9 ps and then to 100 K, and relaxed it. r²SCAN at 500 eV (PAW, Γ point, dipole correction) then relaxed it for up to 12 steps, towards 0.12 eV/Å. Atoms tagged 0 stayed where the potentials put them, and those tagged 2 moved as one body. The undoped stacks' and crystalline oxides' values were calculated beforehand in the DFT code, with the same PAW files. A threshold shift is the vacuum step of a blank, which is the same stack with a layer of HfO₂, less this stack's.", "check_against_measurements": "This method missed its check: for six elements, differences between mean shifts were 0.32 V off, where 0.25 was allowed and predicting no change gives 0.44. That supports a large change's direction, and not its size. The other quantities are unchecked. Measured with Sc alone, in other stacks: −0.05 V for a whole film of its oxide, with fixed charge taken out (Adachi et al., ECS Transactions 11(4), 157, 2007).", "limits": "There is no silicon channel, gate metal or fixed charge, and the layer was put at the interface by hand. The potentials have no explicit long-range electrostatics. PET-MAD's energies favour large dipoles more than r²SCAN's do, so it probably exaggerates differences between layers. The slab's free faces can set its gap. The melt's height is fixed by an assumed volume for each oxide, which the added thickness mostly repeats.", "note": "This is one small glass. Its step scatters from glass to glass by 0.6 to 1.2 V, depending on the layer, so only the mean of many is a prediction. A state's shares are as the DFT code divides it among the atoms, and another division would give other shares.", "zero_of_the_shifts": "The blank only adds HfO₂ to HfO₂, which should shift nothing, yet its vacuum step lies 0.26 ± 0.05 V from that of the stack with no layer, for an unknown cause. So the zero of these shifts is unsure by about that much, and those from the blank were mostly more negative than the measured ones. This layer's mean shift is negative from the blank and positive from the stack with no layer, so the calculation doesn't show which way it moves a threshold.", "threshold_shift_of_all_cells_V": {"mean": -0.131, "standard_error": 0.081, "cells": 126, "mean_from_the_stack_with_no_layer": 0.129}, "r2SCAN": {"vacuum_step_hafnia_less_silica_eV": -1.408, "slab_gap_eV": 4.407, "highest_filled_state_shares": {"Si": 0.02, "O": 0.94, "Hf": 0.0, "Sc": 0.03, "Ta": 0.01}, "lowest_empty_state_shares": {"Si": 0.01, "O": 0.26, "Hf": 0.03, "Sc": 0.52, "Ta": 0.19}, "threshold_shift_V": -0.197, "largest_force_left_eV_per_angstrom": 0.093, "dopants": {"Sc": {"effective_coordination_number": 4.89, "oxygen_bond_angstrom": 2.081, "share_of_its_oxygens_on_Si": 0.56, "share_of_its_oxygens_on_Hf": 0.36}, "Ta": {"effective_coordination_number": 5.15, "oxygen_bond_angstrom": 1.942, "share_of_its_oxygens_on_Si": 0.45, "share_of_its_oxygens_on_Hf": 0.18}}, "Si_O_Si_bridges": 40, "oxygens_on_one_Si": 16, "O_O_bonds": 0}, "structure_from_the_learned_potentials": {"cell_angstrom": [10.5, 10.5, 29.0], "elements": "Si Si O O Si O O Si O Si Si Si O O O O Si Si O O O O Si O O O O O Si O Si O O O O O Si O Si O Si O O O O O O O O O Si O Si Si Si Si O Si O O O O O Si Si O O O O O O Si O Hf O Hf O O O O O O O O O Hf O Hf Hf O O O O O O Hf Hf O Hf Hf O O O O O O Hf Hf O Hf Hf Hf O O Hf O Hf O O Hf O Hf O O Hf Hf O Hf O O O O O O Hf O O O O Hf O Hf O O O O Sc O Ta O O Sc Sc O O O Sc Sc O Ta O O O Sc O O", "tags": "0110000100011010001011010101101001010110101110000001011100011110110101012221211111212112122112121111211222211121222122222222121122211122112211111111111111111111111111", "positions_angstrom": [[4.136, 7.156, 6.356], [6.486, 7.726, 12.497], [7.673, 3.18, 11.429], [8.192, 3.64, 8.674], [0.783, 10.255, 6.008], [3.46, 0.611, 9.04], [5.888, 6.121, 8.574], [2.771, 6.51, 10.817], [10.328, 5.417, 7.953], [1.398, 2.364, 6.501], [1.23, 7.497, 5.927], [6.477, 6.54, 15.027], [10.071, 7.279, 11.995], [1.045, 3.868, 6.077], [2.641, 2.75, 10.123], [9.166, 0.664, 8.873], [3.33, 0.616, 7.432], [4.938, 7.411, 8.971], [5.243, 2.953, 10.484], [4.761, 0.127, 6.893], [1.962, 2.474, 13.491], [7.537, 0.211, 20.02], [5.347, 4.935, 7.552], [10.024, 0.493, 12.922], [4.253, 4.158, 8.462], [4.854, 9.003, 18.22], [7.31, 9.97, 7.109], [1.466, 6.495, 9.84], [8.977, 6.957, 10.901], [4.71, 5.647, 6.237], [8.646, 3.803, 10.224], [0.608, 2.029, 7.882], [0.932, 1.259, 5.372], [1.0, 0.711, 10.074], [3.703, 7.352, 7.915], [3.494, 5.0, 10.916], [5.804, 9.42, 7.177], [2.917, 0.656, 11.787], [6.858, 3.768, 15.509], [8.168, 1.87, 6.727], [10.417, 1.596, 9.29], [9.794, 10.191, 6.604], [4.077, 0.833, 14.051], [1.646, 10.448, 14.216], [10.137, 8.696, 14.514], [0.265, 6.257, 5.484], [1.03, 7.616, 7.556], [5.348, 8.243, 6.109], [2.071, 10.156, 7.026], [5.714, 8.797, 8.681], [7.937, 3.423, 7.101], [9.961, 2.829, 10.268], [8.584, 0.428, 7.351], [2.542, 1.132, 10.292], [3.911, 3.724, 9.975], [10.497, 10.281, 14.292], [6.418, 3.913, 6.924], [10.377, 4.962, 6.39], [2.784, 7.264, 5.499], [4.051, 7.426, 10.331], [5.557, 6.462, 12.388], [8.826, 5.336, 10.656], [5.407, 3.726, 16.228], [0.256, 6.779, 8.721], [2.602, 0.994, 13.379], [7.577, 7.705, 11.294], [2.973, 2.084, 6.803], [9.504, 7.488, 9.432], [0.846, 8.879, 5.157], [5.29, 3.772, 12.945], [8.918, 4.305, 6.146], [6.066, 2.898, 11.878], [3.707, 0.234, 23.779], [10.326, 7.232, 22.316], [6.193, 1.982, 22.016], [8.98, 5.494, 19.739], [6.19, 5.482, 22.023], [1.879, 6.953, 16.379], [4.814, 0.185, 20.184], [4.854, 6.437, 14.993], [2.583, 4.873, 17.938], [6.073, 9.944, 15.635], [0.941, 8.98, 22.023], [2.283, 0.213, 20.076], [0.939, 5.483, 22.029], [1.003, 7.363, 18.067], [7.63, 3.896, 19.548], [2.414, 1.983, 23.408], [6.102, 0.2, 18.564], [8.955, 3.731, 23.784], [8.916, 1.988, 21.82], [6.981, 7.163, 16.437], [7.759, 10.359, 13.904], [3.669, 1.989, 21.824], [7.84, 3.936, 16.831], [10.326, 3.732, 22.313], [3.429, 1.965, 19.73], [9.82, 2.833, 14.256], [0.972, 3.681, 18.474], [8.628, 2.002, 19.683], [6.191, 8.981, 22.02], [10.058, 0.208, 20.13], [10.104, 3.685, 20.149], [3.667, 8.98, 21.827], [3.704, 3.732, 23.782], [8.913, 5.481, 21.827], [2.412, 5.481, 23.412], [3.436, 8.946, 19.699], [9.989, 1.953, 18.17], [8.765, 8.959, 19.637], [2.412, 8.98, 23.411], [0.905, 0.222, 18.585], [8.955, 0.235, 23.774], [8.954, 7.232, 23.786], [7.661, 8.98, 23.408], [10.052, 7.296, 20.204], [10.329, 0.232, 22.307], [6.514, 3.731, 23.834], [3.664, 5.481, 21.826], [7.663, 1.983, 23.404], [3.704, 7.231, 23.781], [5.079, 0.233, 22.309], [6.516, 0.234, 23.834], [1.264, 3.73, 23.84], [3.615, 5.396, 19.664], [7.661, 5.481, 23.411], [10.374, 5.536, 18.279], [6.068, 3.519, 18.177], [1.266, 0.233, 23.834], [1.264, 7.234, 23.843], [6.513, 7.232, 23.836], [0.585, 3.51, 16.373], [4.85, 7.243, 20.146], [2.322, 3.709, 20.057], [5.076, 3.732, 22.308], [8.915, 8.978, 21.826], [7.64, 7.056, 19.487], [2.365, 7.097, 19.558], [0.941, 1.984, 22.02], [5.076, 7.23, 22.31], [7.328, 1.773, 18.05], [6.097, 7.415, 18.291], [5.103, 5.615, 18.103], [4.892, 3.725, 20.047], [2.469, 6.756, 12.392], [6.368, 1.419, 12.487], [3.399, 5.666, 16.275], [7.438, 9.186, 17.987], [0.977, 3.79, 14.548], [0.231, 5.372, 13.99], [7.387, 2.375, 14.867], [4.158, 5.369, 13.198], [8.507, 1.661, 13.163], [4.831, 1.862, 18.25], [7.204, 7.642, 14.019], [5.615, 9.113, 12.668], [9.194, 2.371, 16.215], [0.688, 7.195, 13.52], [2.117, 9.176, 18.117], [5.82, 0.048, 13.868], [7.097, 5.106, 14.622], [2.027, 1.895, 18.206], [10.124, 8.964, 18.122], [8.007, 9.225, 15.565], [2.773, 4.696, 14.682], [9.711, 0.402, 15.655]]}, "structure_after_r2SCAN": {"cell_angstrom": [10.5, 10.5, 29.0], "elements": "Si Si O O Si O O Si O Si Si Si O O O O Si Si O O O O Si O O O O O Si O Si O O O O O Si O Si O Si O O O O O O O O O Si O Si Si Si Si O Si O O O O O Si Si O O O O O O Si O Hf O Hf O O O O O O O O O Hf O Hf Hf O O O O O O Hf Hf O Hf Hf O O O O O O Hf Hf O Hf Hf Hf O O Hf O Hf O O Hf O Hf O O Hf Hf O Hf O O O O O O Hf O O O O Hf O Hf O O O O Sc O Ta O O Sc Sc O O O Sc Sc O Ta O O O Sc O O", "tags": "0110000100011010001011010101101001010110101110000001011100011110110101012221211111212112122112121111211222211121222122222222121122211122112211111111111111111111111111", "positions_angstrom": [[4.136, 7.156, 6.356], [6.592, 7.734, 12.474], [7.767, 3.077, 11.355], [8.192, 3.64, 8.674], [0.783, 10.255, 6.008], [3.46, 0.611, 9.04], [5.888, 6.121, 8.574], [2.809, 6.446, 10.758], [10.328, 5.417, 7.953], [1.398, 2.364, 6.501], [1.23, 7.497, 5.927], [6.813, 6.17, 14.781], [10.159, 7.16, 11.985], [1.045, 3.868, 6.077], [2.726, 2.675, 10.26], [9.166, 0.664, 8.873], [3.33, 0.616, 7.432], [4.938, 7.411, 8.971], [5.352, 2.838, 10.345], [4.761, 0.127, 6.893], [2.101, 2.1, 13.345], [8.146, -0.215, 19.591], [5.347, 4.935, 7.552], [10.309, 0.165, 12.78], [4.253, 4.158, 8.462], [5.459, 8.541, 17.896], [7.31, 9.97, 7.109], [1.49, 6.431, 9.81], [9.025, 6.95, 10.907], [4.71, 5.647, 6.237], [8.694, 3.799, 10.201], [0.608, 2.029, 7.882], [0.932, 1.259, 5.372], [1.019, 0.7, 10.091], [3.703, 7.352, 7.915], [3.597, 4.951, 10.851], [5.804, 9.42, 7.177], [3.06, 0.361, 11.701], [7.08, 3.431, 15.117], [8.168, 1.87, 6.727], [10.444, 1.576, 9.283], [9.794, 10.191, 6.604], [4.297, 0.644, 14.013], [1.911, 10.074, 14.123], [10.335, 8.405, 14.453], [0.265, 6.257, 5.484], [1.03, 7.616, 7.556], [5.348, 8.243, 6.109], [2.071, 10.156, 7.026], [5.714, 8.797, 8.681], [7.937, 3.423, 7.101], [10.026, 2.837, 10.243], [8.584, 0.428, 7.351], [2.58, 1.049, 10.324], [3.991, 3.629, 9.956], [10.764, 9.967, 14.157], [6.418, 3.913, 6.924], [10.377, 4.962, 6.39], [2.784, 7.264, 5.499], [4.048, 7.419, 10.318], [5.688, 6.458, 12.229], [8.818, 5.334, 10.639], [5.699, 3.475, 15.958], [0.256, 6.779, 8.721], [2.836, 0.663, 13.3], [7.676, 7.788, 11.262], [2.973, 2.084, 6.803], [9.538, 7.507, 9.444], [0.846, 8.879, 5.157], [5.406, 3.562, 12.797], [8.918, 4.305, 6.146], [6.19, 2.68, 11.733], [4.358, -0.204, 23.462], [10.978, 6.793, 21.998], [6.844, 1.544, 21.698], [9.588, 5.073, 19.442], [6.842, 5.043, 21.705], [2.27, 6.529, 16.102], [5.451, -0.235, 19.806], [5.189, 6.098, 14.799], [3.15, 4.455, 17.677], [6.56, 10.038, 15.776], [1.592, 8.542, 21.706], [2.906, -0.202, 19.789], [1.59, 5.044, 21.711], [1.559, 6.961, 17.855], [8.26, 3.494, 19.143], [3.065, 1.544, 23.09], [6.688, -0.214, 18.051], [9.606, 3.292, 23.467], [9.567, 1.549, 21.502], [7.412, 6.63, 16.204], [8.014, 10.057, 13.706], [4.32, 1.551, 21.506], [8.163, 3.549, 16.365], [10.977, 3.293, 21.995], [4.068, 1.53, 19.418], [9.954, 2.516, 14.125], [1.565, 3.247, 18.215], [9.214, 1.562, 19.385], [6.842, 8.542, 21.703], [10.676, -0.211, 19.839], [10.716, 3.263, 19.862], [4.318, 8.541, 21.509], [4.356, 3.293, 23.464], [9.564, 5.042, 21.51], [3.064, 5.042, 23.095], [4.075, 8.538, 19.392], [10.588, 1.54, 17.913], [9.37, 8.556, 19.314], [3.064, 8.542, 23.093], [1.535, -0.194, 18.311], [9.606, -0.204, 23.457], [9.605, 6.793, 23.468], [8.313, 8.542, 23.091], [10.714, 6.88, 19.869], [10.981, -0.206, 21.99], [7.165, 3.292, 23.516], [4.315, 5.042, 21.508], [8.315, 1.544, 23.087], [4.355, 6.792, 23.463], [5.73, -0.206, 21.992], [7.167, -0.205, 23.516], [1.915, 3.292, 23.522], [4.211, 4.963, 19.386], [8.313, 5.042, 23.093], [10.96, 5.098, 17.998], [6.605, 3.151, 17.856], [1.918, -0.206, 23.516], [1.915, 6.795, 23.526], [7.165, 6.794, 23.519], [0.977, 3.139, 16.136], [5.476, 6.835, 19.864], [2.94, 3.267, 19.78], [5.727, 3.293, 21.991], [9.567, 8.539, 21.508], [8.28, 6.661, 19.22], [3.01, 6.67, 19.264], [1.593, 1.545, 21.703], [5.728, 6.791, 21.992], [7.982, 1.394, 17.655], [6.69, 6.96, 18.065], [5.738, 5.148, 17.941], [5.516, 3.258, 19.762], [2.568, 6.638, 12.342], [6.509, 1.167, 12.238], [3.768, 5.198, 15.95], [8.057, 8.716, 17.613], [1.174, 3.48, 14.312], [0.373, 5.041, 13.76], [7.351, 1.953, 14.479], [4.349, 5.238, 12.952], [8.772, 1.334, 12.913], [5.438, 1.474, 17.896], [7.437, 7.414, 13.895], [5.762, 9.074, 12.89], [9.544, 1.997, 16.121], [0.846, 6.888, 13.45], [2.724, 8.748, 17.848], [6.16, 0.125, 13.97], [7.389, 4.759, 14.229], [2.635, 1.481, 17.903], [10.732, 8.583, 17.83], [8.399, 8.908, 15.372], [2.966, 4.403, 14.346], [9.964, 0.084, 15.486]]}, "run_times": ["melt and quench of 2 cells with the learned potential PET-MAD, 64 runs (166 atoms): 2,144 to 5,477 s each on 4 vCPUs (AMD EPYC, Intel Xeon).", "r²SCAN relaxation, 127 runs (166 atoms): 121 to 1,001 s each on 16 vCPUs (AMD EPYC, Intel Xeon).", "HSE06 single point, 4 runs (166 atoms): 422 to 528 s each on 16 vCPUs (AMD EPYC)."]}